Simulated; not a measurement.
{"formula": "Ca3TaN3", "space_group": "Cmcm", "property": "core-level shift in X-ray photoemission", "of": {"line": "Ta 4f", "reference": "tantalum, in space group 229"}, "method": {"name": "r²SCAN without spin–orbit coupling, with a core electron taken out of one atom in a supercell of 28 atoms, and the valence electrons relaxed (ΔSCF). Our own script subtracts the reference crystal's result", "program": "VASP 6.6.1, with our DFT code and pydefect 0.10.1 for a charged supercell's images", "known_error": "In our tests on 31 lines of mostly covalent crystals with a gap and no oxygen or halogen, it missed the measured shifts by 0.3 eV on average, usually too high, and by about 0.9 in diamond, AlN and ZnS, while in ionic oxides most shifts were about 1 eV too high."}, "notes": ["The hole leaves the supercell charged. The screening part includes a correction of +0.34 eV for its periodic images, with the electrons' permittivity of 5.5 to 15.0 that our DFT code gives in r²SCAN.", "Counted from the valence band's top, as the known error's measurements of such crystals are too, a shift tells as much of that top as of the atom's charge. Counted from the Fermi level, as most spectra are, the line would lie higher by up to that top's real distance from the conduction band. The top is r²SCAN's, whose error differs between kinds of state, so a small shift between two crystals with unlike tops may be the functional's.", "A positive shift is a higher binding energy than the reference's. The initial-state part is from the level's depth in the ground state, and the screening part is positive where the hole is screened less well than in the reference. Satellites, vibrations and surfaces are left out.", "The level's depth is from the crystal's own cell, and the screening part from two runs of the supercell with the same settings, with the hole and without. There the hole's atom is a species of its own, and the others may have softer PAW files.", "The reference was calculated at its measured structure."], "structure": {"cell": {"a": 8.738, "b": 10.627, "c": 5.146}, "sites": [["Ca", "4c", 0, 0.107, 0.25], ["Ca", "8g", 0.2194, 0.3889, 0.25], ["Ta", "4c", 0, 0.6918, 0.25], ["N", "4c", 0, 0.874, 0.25], ["N", "8g", 0.2032, 0.6174, 0.25]], "relaxed_in": "r²SCAN", "starting_structure": "a calculated one, made by putting other elements into a structure from the Materials Project or the Crystallography Open Database and relaxing it with the learned potential PET-OMat"}, "values": {"binding_energy_from_the_valence_band_top_eV": 22.62, "binding_energy_shift_eV": 1.02, "initial_state_part_eV": -0.14, "screening_part_eV": 1.16, "counted_from": "the valence band's top", "reference_counted_from": "the Fermi level"}, "ground_state": {"method": "r²SCAN", "program": "our DFT code", "energy_above_hull_meV_per_atom": 17, "magnetic_order": "none"}, "notes_on_the_results": {"notes": ["The remaining notes are on the crystal's structure and ground state.", "At its size, the gap in r²SCAN is typically 20 to 40% too narrow, by our tests, and can be under half the real one."]}, "run_times": {"this_property": ["Our DFT code, r²SCAN DFPT permittivity and Born charges with their ground state (14 atoms, 128 k-points, 250-point k-mesh for the density and further k-points of its own for the field's response): 3.2 min on 16 vCPUs (Intel Xeon).", "pydefect, image-charge correction: 1 s on 4 vCPUs (AMD EPYC).", "Its runs, timed or not, include those on its reference."]}}